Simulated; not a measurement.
{"formula": "C19H14O3", "space_group": "P-1", "property": "Bader charges", "method": {"name": "r²SCAN+rVV10, with Bader's analysis of the density", "program": "our DFT code", "known_error": "In our tests on over 100 crystals, our DFT code's and VASP's mean charges of an element differed by 0.01 e in the median, and by about 0.3 e at most, in perchlorates, where our DFT code's match a calculation with all the electrons."}, "notes": ["Sites are numbered by element in the order of the structure's list, and are given only where an element's atoms differ by 0.05 e or more.", "A Bader charge is not an oxidation state: in a salt it's usually smaller, and in an alloy it also counts how the atoms share the space.", "Our own script averages the atoms' charges, and gives any maximum of the density on a bond between two like atoms of a non-metal or metalloid to those atoms.", "The remaining notes are on the crystal's structure and ground state.", "In a crystal of molecules, the gap in r²SCAN+rVV10 was typically 35 to 45% narrower than by G₀W₀ in our tests."], "values": {"mean_charges_e": {"C": 0.14, "H": 0.07, "O": -1.19}, "charges_of_unlike_sites_e": {"C1": -0.02, "C2": -0.02, "C3": -0.01, "C4": -0.04, "C5": -0.01, "C6": -0.04, "C7": -0.04, "C8": -0.04, "C9": 1.63, "C10": 0.42, "C11": 1.02, "C12": -0.04, "C13": -0.03, "C14": -0.04, "C15": -0.03, "C16": -0.03, "C17": -0.04, "C18": -0.04, "C19": -0.04, "O1": -1.18, "O2": -1.15, "O3": -1.23}, "mean_basin_volumes_Å3": {"C": 10.3, "H": 6.4, "O": 16.8}}, "structure": {"cell": {"a": 8.217, "b": 8.481, "c": 10.768, "alpha": 87.28, "beta": 69.37, "gamma": 77.83}, "sites": [["C", "2i", 0.011, 0.2471, 0.4913], ["C", "2i", 0.0105, 0.1074, 0.6968], ["C", "2i", 0.0935, 0.127, 0.5573], ["C", "2i", 0.0965, 0.9848, 0.7593], ["C", "2i", 0.1509, 0.6554, 0.4413], ["C", "2i", 0.1578, 0.7903, 0.2357], ["C", "2i", 0.1902, 0.2693, 0.0802], ["C", "2i", 0.2363, 0.678, 0.3051], ["C", "2i", 0.2412, 0.5263, 0.5062], ["C", "2i", 0.2456, 0.4157, 0.7099], ["C", "2i", 0.2451, 0.7866, 0.0884], ["C", "2i", 0.2548, 0.8854, 0.687], ["C", "2i", 0.2576, 0.0246, 0.4868], ["C", "2i", 0.2818, 0.3349, 0.1446], ["C", "2i", 0.2825, 0.1835, 0.9604], ["C", "2i", 0.3361, 0.9047, 0.5499], ["C", "2i", 0.4417, 0.7668, 0.0325], ["C", "2i", 0.4651, 0.3151, 0.0897], ["C", "2i", 0.4655, 0.1677, 0.9032], ["H", "2i", 0.0376, 0.9684, 0.8646], ["H", "2i", 0.076, 0.2596, 0.3859], ["H", "2i", 0.0468, 0.2849, 0.1231], ["H", "2i", 0.161, 0.4353, 0.8137], ["H", "2i", 0.2092, 0.4033, 0.2369], ["H", "2i", 0.2567, 0.2929, 0.6773], ["H", "2i", 0.211, 0.1307, 0.9115], ["H", "2i", 0.3175, 0.7909, 0.7366], ["H", "2i", 0.3189, 0.0437, 0.3816], ["H", "2i", 0.3642, 0.601, 0.2543], ["H", "2i", 0.3775, 0.4377, 0.6938], ["H", "2i", 0.4604, 0.824, 0.4963], ["H", "2i", 0.4623, 0.8984, 0.1905], ["H", "2i", 0.4617, 0.6347, 0.8612], ["O", "2i", 0.1582, 0.7925, 0.0157], ["O", "2i", 0.1596, 0.5306, 0.6382], ["O", "2i", 0.3741, 0.4274, 0.4468]], "relaxed_in": "r²SCAN+rVV10", "starting_structure": "a measured one from the Crystallography Open Database"}, "ground_state": {"method": "r²SCAN+rVV10", "program": "our DFT code", "energy_above_hull_meV_per_atom": 196, "magnetic_order": "none"}, "notes_on_the_results": {"notes": ["The basins leave out 2% of the cell, where the density is under 0.001 electrons per bohr³.", "The remaining notes are on the crystal's structure and ground state.", "Its volume ends 6% smaller than in the measured structure from which it began. The calculation leaves out thermal and zero-point expansion."]}, "run_times": {"this_property": ["Our DFT code, r²SCAN+rVV10 single point with Bader charges (72 atoms, 72 k-points): 74 s on 16 vCPUs (Intel Xeon)."]}}